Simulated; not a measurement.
{"formula": "InAl2P3", "space_group": "Cc", "property": "quasiparticle band gap", "method": {"name": "G₀W₀ from r²SCAN, without phonons or spin–orbit coupling, but for the values that name the coupling", "program": "dft", "known_error": "In our tests on 16 semiconductors with heavy atoms, none an oxide, G₀W₀ from r²SCAN missed the measured band gap by 0.2 eV on average without spin–orbit coupling, and by 0.13 with it."}, "notes": ["For the gap with spin–orbit coupling, each band edge is moved as the coupling moves it in r²SCAN.", "The DFT code gives the quasiparticle levels, and our own scripts extrapolate them in plane waves and k-points and interpolate them onto a denser mesh of k-points.", "Coordinates of k are in the reciprocal axes of the conventional cell."], "structure": {"cell": {"a": 6.87, "b": 11.917, "c": 6.865, "beta": 109.34}, "sites": [["In", "4a", 0, 0.0863, 0], ["Al", "4a", 0.0002, 0.4172, 1], ["Al", "4a", 0.0007, 0.2535, 0.5006], ["P", "4a", 0.1067, 0.4179, 0.3672], ["P", "4a", 0.1331, 0.2609, 0.869], ["P", "4a", 0.137, 0.093, 0.3906]], "relaxed_in": "r²SCAN", "starting_structure": "a calculated one from the Alexandria database"}, "values": {"band_gap_eV": 2.59, "gap_type": "indirect", "valence_top_at": "Γ", "conduction_bottom_at": "zone-boundary point k = (0, 1, 0)", "least_direct_gap_eV": 2.77, "least_direct_gap_at": "zone-boundary point k = (0, 1, 0)", "numerical_error_eV": 0.06, "quasiparticle_weight_at_valence_top": 0.77, "quasiparticle_weight_at_conduction_bottom": 0.8, "gap_between_the_same_states_in_r²SCAN_eV": 1.96, "gap_between_the_same_states_with_bare_exchange_eV": 7.3, "band_gap_with_spin_orbit_eV": 2.57, "least_direct_gap_with_spin_orbit_eV": 2.77}, "ground_state": {"method": "r²SCAN", "program": "dft", "energy_above_hull_meV_per_atom": 3, "band_gap_eV": 1.96, "magnetic_order": "none"}, "notes_on_the_results": {"notes": ["On 24 k-points, with the screening and the empty bands cut off at 100 eV, G₀W₀'s gap is an unconverged 2.38 eV. Extrapolating the mesh, from 8 and 24 points, changes that by +0.04 eV. Extrapolating the basis, by runs with harder PAW files and cutoffs of up to 260 eV on a coarser mesh, and by a remainder that is fitted to higher cutoffs in small cells, changes it by +0.17 eV. The numerical error is about ±0.06 eV, mostly from the basis.", "Spin–orbit coupling changes r²SCAN's gap by under 0.02 eV."]}, "run_times": {"this_property": ["G₀W₀@r²SCAN quasiparticle energies with their ground state, 5 runs (12 atoms): from 11 s (4 k-points, 636 bands, 100 eV screening cutoff) to 73 s (24 k-points, 636 bands, 100 eV screening cutoff) on 4 vCPUs (AMD EPYC), summing to 2.6 min.", "G₀W₀@r²SCAN quasiparticle energies with their ground state (12 atoms, 4 k-points, 2,583 bands, 260 eV screening cutoff): 50 s on 16 vCPUs (AMD EPYC).", "r²SCAN single point with band energies (12 atoms, 36 k-points, bands at 6 k-points): 7 s on 4 vCPUs (AMD EPYC 9R14).", "r²SCAN+SOC single point with band energies (12 atoms, 36 k-points, with a search for the band edges over many further k-points): 18 s on 16 vCPUs (AMD EPYC).", "Together these used 29 vCPU-minutes."]}}